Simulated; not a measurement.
{"film": "amorphous In–Zn oxide (In:Zn = 1:1)", "defect": "one H in an oxygen vacancy", "method": "Plane-wave PAW DFT in VASP 6.6.1, with the potentials In_d, Ga_d_GW, Zn, O and H, at 450 eV, in a periodic amorphous cell of about 72 metal atoms, made self-consistent at the one k-point (¼, ¼, ¼). Each run begins with a rough one in PBEsol, which in a charged cell gives a BRMIX warning, as it starts from neutral atoms. Every run is a single point at a structure that r²SCAN relaxed in our DFT code, in a cell that a learned potential had quenched. A defect's structure is a minimum from a search about one site. It needn't be the lowest there, nor its charge the stable one. The cell has one defect for about 100 O, and a uniform background cancels any charge. Its O are matched to the perfect film's by the least movement, which also names any vacant site, and a distance from the defect is from the nearest of that site and its H. r²SCAN and LAK are meta-GGAs, and HSE06 is a screened hybrid. A quadrupole coupling, as NMR sees it, is C_Q = eQV_zz/h, where V_zz is the largest principal value in size of the electric field gradient at the nucleus, with the atoms at rest and no spin. η is that tensor's asymmetry, from 0 to 1, and near 1 the sign of C_Q means little. Q is 2.85783 for ²H, −25.58 for ¹⁷O, 772 for ¹¹⁵In, 107 for ⁷¹Ga and 122 for ⁶⁷Zn, in mb (Pyykkö, Mol. Phys. 116, 1328, 2018), the last good to 8%. The cores are frozen, so their polarisation is left out. The atoms described are any H, any hydroxyl's O, the nearest metal to any H on metal and, where electrons are trapped, the nearby metal or pair of metals whose spheres gain most s electrons in r²SCAN. Beside an H, those must also match the metals that hold the electrons in our DFT code. If that leaves no O or no metal, the most changed one is added, which is that within 4 Å whose 1s level the defect moves most, up or down. In, Ga and Zn count as bonded to O within 2.65, 2.35 and 2.5 Å, and to H within 2.45, 2.2 and 2.25, and H to O within 1.3.", "film's_making": "The film is modelled by 7 cubic, periodic and stoichiometric cells of 162 atoms, with no surface and no hydrogen of their own. A learned potential cooled each from a melt, at 10 K/ps from 1,900 to 700 K, at no pressure. 5 more of this film's cells were dropped for beginning to crystallise. r²SCAN relaxed the cells to zero pressure, though a cube keeps a shear stress of about 1 GPa, and aged them: it put a vacancy (neutral, and +2) or a proton at each O, or a hydride beside each metal atom, relaxed, undid that and relaxed again, and kept any form that was over 0.04 eV lower with no O–O or metal–metal bond. A wider search can still find lower ones. A sputtered or ALD film isn't made so, and its structure may differ.", "known_errors": "Against PySCF's r²SCAN with all electrons in 11 small molecules, the gradients at In, Ga and Zn were on average 10 to 12% too small with the usual potentials, and 2 to 4% with semicore ones, which free the next s and p shells. With either they were about 4% too small at O, and 3% too large at H. In four cells of amorphous InGaZnO₄, semicore potentials raised In's by 10%, Ga's by 9% and Zn's by 4%. No value here is corrected for that. In five defects' cells with the usual potentials, a cutoff of 600 eV or four k-points moved an element's in r²SCAN by under 1% on average. No larger cell was tried, and no second code has repeated a film.", "lab_check": "Against seven measured couplings of Zn, Ga and O in crystalline oxides and hydroxides, r²SCAN's median miss was 20%, which misses our bar of 15%, LAK's 20% and HSE06's 18%. r²SCAN's were 20 to 26% too small at three Ga, 43% at the one Zn, and up to 17% too large at three O. With semicore potentials, which we tried afterwards, its median miss was 18%. We found none at In or H, or in a film.", "series": "Quadrupole couplings: single H atoms in oxygen vacancies in amorphous In–Zn oxide (In:Zn = 1:1)", "cell": {"name": "cell 1, site 87", "atoms_with_no_defect": "In36 Zn36 O90", "side_Å": 12.82, "film's_density_g/cm³": 6.32}, "charge": "+1", "hydrogen_is": "H on metal", "metals_about_the_vacant_site_in_the_perfect_film": "In2Zn", "atoms_within_4_Å_of_the_defect_or_described_below,_by_their_numbers_in_this_cell,_xyz_in_Å": "the vacant site: -0.03 0.00 -0.05; H 161: 0.00 0.00 0.00; In 25: 1.08 -1.26 0.83; Zn 69: -0.47 1.84 0.02; In 8: -1.77 -0.65 -1.08; O 80: -0.30 -1.18 -2.45; O 149: -1.77 1.62 -1.44; O 127: -1.63 -2.31 0.49; O 93: -1.25 2.02 1.74; O 108: 1.28 2.67 0.02; O 144: 0.60 -0.53 2.85; O 125: 2.80 -0.12 1.24; O 102: 2.28 -2.31 -0.66; Zn 67: 2.91 1.69 0.53; O 104: -3.44 0.11 0.11; Zn 63: 0.84 0.09 -3.40; O 84: 2.43 0.81 -2.58; Zn 46: -3.13 1.27 1.61; O 79: 1.22 -3.19 1.66; In 3: -0.79 0.93 3.63", "nuclei": [{"nucleus": "²H of atom 161", "is": "an H on metal", "neighbours_(and_how_many_O_each_metal_has)": "In at 1.86 Å (4 O), Zn at 1.90 Å (3 O), In at 2.17 Å (5 O); nearest O at 2.74 and 2.80 Å", "C_Q_MHz": {"r²SCAN": 0.048, "LAK": 0.05, "HSE06": 0.05}, "η": {"r²SCAN": 0.62, "LAK": 0.63, "HSE06": 0.61}}, {"nucleus": "¹⁷O of atom 149", "is": "the most changed O within 4 Å", "neighbours_(and_how_many_O_each_metal_has)": "Zn at 1.97 Å (3 O), In at 2.24 Å (5 O), In at 2.28 Å (6 O), In at 2.31 Å (5 O)", "from_the_defect_Å": 2.75, "in_the_perfect_film": "Zn at 2.03 Å (4 O), In at 2.17 Å (5 O), In at 2.20 Å (6 O), In at 2.41 Å (6 O)", "moved_from_there_Å": 0.11, "in_the_perfect_film_in_r²SCAN": {"C_Q_MHz": 3.98, "η": 0.81}, "C_Q_MHz": {"r²SCAN": 4.65, "LAK": 4.37, "HSE06": 4.89}, "η": {"r²SCAN": 0.32, "LAK": 0.37, "HSE06": 0.27}}, {"nucleus": "¹¹⁵In of atom 25", "is": "the nearest metal to an H on metal", "neighbours": "O at 2.11, 2.11, 2.18 and 2.20 Å; H at 1.86 Å; nearest metal Zn at 3.03 Å", "from_the_defect_Å": 1.86, "in_the_perfect_film": "O at 1.99, 2.10, 2.11, 2.22 and 2.23 Å; nearest metal Zn at 3.03 Å", "moved_from_there_Å": 0.09, "in_the_perfect_film_in_r²SCAN": {"C_Q_MHz": -258, "η": 0.11}, "C_Q_MHz": {"r²SCAN": -160, "LAK": -159, "HSE06": -167}, "η": {"r²SCAN": 0.46, "LAK": 0.47, "HSE06": 0.49}}], "other_atoms_within_4_Å": {"columns": "the atom (and its neighbours), its distance from the defect in Å, C_Q in MHz in the perfect film in r²SCAN, the same here in r²SCAN, LAK and HSE06, and η here in r²SCAN", "rows": ["Zn 69 (3 O and 1 H, was 4 O) 1.89 11.3 35.4 35.7 35.8 0.01", "In 8 (5 O and 1 H, was 6 O) 2.12 320 259 256 273 0.66", "O 80 (In2Zn) 2.69 3.99 4.38 4.00 4.65 0.69", "O 127 (In2Zn2) 2.86 -2.93 -2.74 -2.51 -3.03 0.76", "O 93 (In2Zn2) 2.95 -1.16 1.50 1.47 1.59 0.51", "O 108 (Zn4) 2.96 1.97 -1.70 -1.63 -1.73 0.72", "O 144 (In4) 2.97 -0.88 0.69 0.64 0.73 0.69", "O 125 (In3Zn) 3.07 1.48 1.67 -1.60 1.72 0.97", "O 102 (In2Zn2) 3.31 -1.87 -2.46 -2.26 -2.62 0.87", "Zn 67 (4 O) 3.41 22.4 19.9 20.2 20.4 0.78", "O 104 (In2Zn2) 3.42 2.74 2.72 2.57 2.85 0.95", "Zn 63 (4 O) 3.46 24.8 23.7 24.2 24.2 0.69", "O 84 (Zn3) 3.62 4.51 4.34 4.17 4.41 0.58", "Zn 46 (4 O) 3.73 -19.9 -18.1 -18.5 -19.1 0.46", "O 79 (In2Zn2) 3.80 -2.25 -2.37 -2.28 -2.43 0.52", "In 3 (6 O) 3.83 -159 -149 -147 -156 0.89"]}, "run_times": ["r²SCAN ground state, with core levels and field gradients, in VASP, 2 runs (162 atoms): 546 to 593 s each on 16 vCPUs (Intel Xeon).", "LAK ground state, with core levels and field gradients, in VASP (162 atoms): 1,088 s on 16 vCPUs (AMD EPYC).", "HSE06 ground state, with core levels and field gradients, in VASP (162 atoms): 2,134 s on 16 vCPUs (Intel Xeon)."]}